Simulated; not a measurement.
{"formula": "Zn3P2S8", "space_group": "P-4n2", "property": "the gap in a hybrid that is tuned to an exact condition in this crystal", "method": {"name": "an optimally tuned hybrid, starting from the crystal as relaxed in r²SCAN", "program": "Our DFT code; Quantum ESPRESSO 7.5 and the patched development version 8.0dev_s227 for the tuning; Wannier90 4.0.3", "run_in": "an optimally tuned hybrid with spin–orbit coupling", "in_general": "It is a PBE-based variant of Wing et al.'s hybrid (arXiv:2012.03278). Exact exchange has a share 1/ε∞ at long range. At short range it is tuned until removing an electron from a valence Wannier function costs its level's depth. Elements beyond Ni bring spin–orbit coupling. On 16 simple solids' measured cells, ours missed measured gaps by 0.13 eV on average, 0.4 at worst, allowing for omitted zero-point motion. Quantum ESPRESSO gives the energies, Wannier90 the function, pydefect the images' term and our DFT code the bands. Our own scripts find the share and the function's level and spread, and take spin–orbit coupling and off-mesh edges from a simpler hybrid.", "caveats": ["With r²SCAN's permittivity in place of a hybrid's, this version's gaps lay 0.1 eV under the published method's on average in 16 solids, and 0.3 eV under at most."]}, "notes": ["The crystal as relaxed in r²SCAN was calculated, with no atom moved, in a hybrid based on PBE whose share of exact exchange changes smoothly with the distance between electrons, from one value to another, and is half-way at 1.3 Å. That distance, set by a range parameter of 0.2 per bohr, is held fixed. Quantum ESPRESSO and Wannier90 tuned the share, and our DFT code gave the bands."], "structure": {"cell": {"a": 7.833, "c": 9.096}, "sites": [["Zn", "2a", 0, 0, 0], ["Zn", "4h", 0, 0.5, 0.0154], ["P", "4f", 0.2423, 0.2577, 0.25], ["S", "8i", 0.0235, 0.7485, 0.8622], ["S", "8i", 0.0312, 0.237, 0.3749]], "relaxed_in": "r²SCAN", "starting_structure": "a measured one from the Crystallography Open Database"}, "values": {"band_gap_by_the_optimally_tuned_hybrid_in_eV": 4.13, "excess_of_the_least_direct_gap_over_the_band_gap_by_the_optimally_tuned_hybrid_in_eV": 0, "tuned_share_of_exact_exchange_at_short_range_in_%": 32.1, "spread_of_the_Wannier_function_that_it's_tuned_on_in_Å²": 1.96}, "notes_on_the_results": {"notes": ["At long range the share is 19.2%, the inverse of the electronic permittivity, which by perturbation theory in r²SCAN is 5.21, the mean of the principal values 5.15, 5.15 and 5.33.", "The share at short range was tuned on a Wannier function of the topmost isolated valence bands (37 per formula unit). Of the functions nearest to S, which make up 97% of the levels near the valence top, it had the highest mean level in a first trial. Its centre is at S, and its spread is 1.96 Å².", "In exact theory, taking an electron out of the highest filled level costs just that level's depth. A solid's bands are too spread out to show whether a hybrid obeys this, so it is asked of the function. In a cell of 52 atoms, with 0.38 eV added for the hole's periodic images, taking the electron out cost 0.09 eV more than the depth at a share of 28%, and within 0.01 eV of the depth at a share of 32%. A straight line through those gives the tuned share, 32.1%. An error of a tenth in the images' term would move that by 1.8 points.", "Band gap in the tuned hybrid, with spin–orbit coupling: 4.13 eV, direct, at Γ. Without the coupling the band gap is the same. The change that the coupling makes was found on a coarser k-mesh."]}, "run_times": {"this_calculation": ["Our DFT code, r²SCAN DFPT permittivity and Born charges with their ground state (26 atoms, 36 k-points, further k-points of its own for the field's response): 21 s on 16 vCPUs (AMD EPYC).", "pydefect, image-charge correction: 2 s on 4 vCPUs (AMD EPYC).", "Our DFT code, PBE-based global hybrid single point with band energies, 2 runs (26 atoms): 2.1 min (8 k-points, bands at 3 k-points) and 4.7 min (3×3×3 k-mesh, bands at 5 k-points) on 16 vCPUs (Intel Xeon).", "Our DFT code, range-separated hybrid single point, 2 runs (26 atoms): 50 s (8 k-points) and 1.7 min (3×3×3 k-mesh) on 16 vCPUs (Intel Xeon).", "Our DFT code, r²SCAN+SOC single point with band energies (26 atoms, 3×3×3 k-mesh, with a search for the band edges over many further k-points): 19 s on 16 vCPUs (AMD EPYC).", "Our DFT code, PBE-based global hybrid+SOC single point (26 atoms, 8 k-points): 6.9 min on 16 vCPUs (Intel Xeon)."]}}